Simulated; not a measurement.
{"formula": "Sc8CoAl2", "space_group": "Immm", "property": "magnetic moments under pressure", "method": {"name": "r²SCAN, from cells of slightly less and more volume with the shape and atoms relaxed, at 0 K", "program": "dft", "known_error": "In our tests of r²SCAN on three strongly magnetic metals, the net moment's fall with pressure was within 12% of the measured one in two of them, but three times too small in YFe₂, and in 29 crystals whose d ln m/d ln V was 1 or more, another meta-GGA found no magnetic order in half, and typically differed by a factor of two in the rest."}, "notes": ["The remaining notes are on the crystal's structure and ground state.", "r²SCAN puts the magnetic metals Cr, Fe and Co too low in energy beside many of their compounds, so one that has been made can seem unstable, most of all where that element is among its competing phases.", "r²SCAN can give a metal moments that are too large, or that the real one lacks, and can choose the wrong order."], "structure": {"cell": {"a": 4.973, "b": 6.409, "c": 14.556}, "sites": [["Sc", "4g", 0, 0.248, 0], ["Sc", "4i", 0, 0, 0.191], ["Sc", "8l", 0, 0.2382, 0.3736], ["Co", "2b", 0, 0.5, 0.5], ["Al", "4j", 0.5, 0, 0.3148]], "relaxed_in": "r²SCAN", "starting_structure": "a calculated one from the Alexandria database"}, "values": {"log_moment_slope_with_log_volume": 3.07, "hydrostatic_bulk_modulus_GPa": 67.1}, "ground_state": {"method": "r²SCAN", "program": "dft", "energy_above_hull_meV_per_atom": 45, "magnetic_order": "ferrimagnetic"}, "notes_on_the_results": {"notes": ["With 2% less and more volume (steps of 0.02 in ln V), and the shape and atoms relaxed, in the same magnetic order, the pressure changes by +1.39 and −1.29 GPa, which is a bulk modulus of 67.1 GPa. Each 1% of volume changes a by 0.30%, b by 0.34% and c by 0.36%.", "The integral of the spin density's size, which is 0.44 μB per atom, changes by −6.65% when squeezed and by +5.62% when stretched, so d ln m/d ln V is 3.07. The net moment changes by −0.082 and +0.041 μB per formula unit."]}, "run_times": {"this_property": ["r²SCAN relaxation in a fixed cell, 6 runs (11 atoms, 432 k-points, spin-polarised): from 21 s (1 step) to 52 s (4 steps) on 16 vCPUs (AMD EPYC), summing to 3.8 min."]}}